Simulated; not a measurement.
{"formula": "FeOCl", "space_group": "Pmmn", "property": "relaxed structure and ground state", "method": {"name": "revPBE", "program": "dft", "in_general": "The crystal is relaxed with density functional theory in a plane-wave PAW code, using revPBE, a GGA functional, with spin. DFT starts from a learned potential's guess (PET-MAD or PET-OMat) where that lies near the starting structure, and from the starting structure too where the guess goes far. A few collinear magnetic orders are tried wherever a moment survives, and the relaxation keeps the starting symmetry unless such an order lowers it. All this is at 0 K, for perfectly ordered crystals, without zero-point energy, spin–orbit coupling, a Hubbard U or long-range dispersion forces."}, "caution": "Some of these results are doubtful; see the notes after them.", "values": {"volume_Å3_per_atom": 21.83, "density_g_per_cm3": 2.72, "formation_energy_eV_per_atom": -0.974, "band_gap_eV": 0.46, "least_direct_gap_eV": 0.59, "magnetic_order": "antiferromagnetic", "net_spin_moment_μB_per_formula_unit": 0.0, "largest_atomic_spin_moment_μB": 3.5}, "structure": {"origin_choice": 2, "cell": {"a": 3.404, "b": 3.739, "c": 10.289}, "sites": [["Fe", "2a", 0.25, 0.25, 0.0921], ["O", "2b", 0.25, 0.75, 0.0388], ["Cl", "2b", 0.25, 0.75, 0.7443]], "relaxed_in": "revPBE", "starting_structure": "a measured one from the Crystallography Open Database", "before_relaxation": {"space_group": "Pmmn", "origin_choice": 2, "cell": {"a": 3.302, "b": 3.78, "c": 7.917}, "sites": [["Fe", "2a", 0.25, 0.25, 0.1157], ["O", "2b", 0.25, 0.75, 0.0483], ["Cl", "2b", 0.25, 0.75, 0.67]]}}, "measured": ["Measured at an unlisted temperature: a = 3.302 Å, b = 3.780 Å and c = 7.917 Å (Lind, Acta Crystallographica B 26, 1058, 1970; COD 2106381). The relaxed volume is 32.5% larger. In the measured cell, the relaxed fractional coordinates put every atom within 0.59 Å of its measured place."], "notes_on_the_results": {"notes": ["Relaxed FeOCl: space group Pmmn, 6 atoms in the primitive cell, 21.83 Å³ per atom, 2.72 g/cm³", "Neighbours: Fe has 4 O (2 at 1.95 and 2 at 2.17 Å) and 2 Cl at 2.39 Å [FeO₄Cl₂ octahedron, uneven bonds, angles 80 to 103°]. O has 4 Fe (2 at 1.95 and 2 at 2.17 Å). Cl has 2 Fe at 2.39 Å (91° apart). The shortest Fe–Fe distance is 3.16 Å.", "The strongest bonds, judged by their lengths, form layers, and the shortest contact between those is Cl–Cl at 5.63 Å.", "DFT ends in this structure from a learned potential's guess, which lay near the starting structure.", "Formation energy: −0.974 eV per atom, from ferromagnetic bcc Fe (space group Im-3m), O₂ molecules and Cl₂ molecules.", "Magnetism: antiferromagnetic, with no net moment. Spins are opposed in half of the Fe–Fe pairs at 3.16 Å and in all at 3.40 Å. The spins form alternating (110) layers, 2.5 Å apart. The pairs that O bridges at over 140° are Fe–O–Fe at 3.74 Å (147°), all opposed. The moments within atomic spheres, whose radii are about 0.4 of each atom's shortest bond and so grow with it, are Fe ±3.50 μB.", "This is the lowest state found from 20 collinear starts. On one structure close to the final one, rougher runs with fewer k-points give the states these energies in meV per Fe, by the share of Fe–Fe pairs that are opposed: this order (half at 3.16 Å, all at 3.40 Å, all at 3.74 Å and half at 8.77 Å), −329; half at 3.16 Å, none at 3.40 Å, all at 3.74 Å and half at 8.77 Å, −305; half at 3.16 Å, all at 3.40 Å, none at 3.74 Å and half at 8.77 Å, −147; all at 3.16 Å, none at 3.40 Å, none at 3.74 Å and all at 8.77 Å, −132; parallel, 0. With each relaxed and with the full k-points, this state lies 292 meV per Fe below parallel spins. The list leaves out further states, from 0.0 up. In the list, the states at −132 and 0 are metals.", "This order strains the crystal by up to 0.8%, which is averaged out in the structure above.", "Band gap (revPBE): 0.46 eV, indirect. The least direct gap is 0.59 eV. That is in the zone of the magnetic cell, which is twice as large as the crystal's primitive cell and folds its bands."], "on_the_method": {"caveats": ["Its layers, chains or molecules are all but unbound in this functional, so its volume probably depends on where the relaxation stopped."]}}, "run_times": {"this_calculation": ["revPBE single point, 27 runs: from 3 s (6 atoms, 120 k-points, light settings) to 42 s (12 atoms, 72 k-points, spin-polarised, light settings) on 4 vCPUs, summing to 7.9 min.", "revPBE single point (24 atoms, 54 k-points, spin-polarised, light settings): 13 s on 16 vCPUs (Intel Xeon).", "revPBE relaxation (6 atoms, 336 k-points, spin-polarised, 28 steps): 4.8 min on 4 vCPUs (Intel Xeon).", "revPBE relaxation, 4 runs (spin-polarised): from 14 s (6 atoms, 288 k-points, 5 steps) to 1.8 min (12 atoms, 72 k-points, 11 steps) on 16 vCPUs (Intel Xeon), summing to 2.5 min.", "revPBE single point with band energies, 2 runs (12 atoms, 144 k-points, spin-polarised): 13 s (bands at 30 k-points) and 18 s (bands at 166 k-points) on 16 vCPUs (AMD EPYC).", "Together these used 1.7 vCPU-hours."]}}